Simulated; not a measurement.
{"formula": "NaLi2Sb3S6", "space_group": "C2/m", "property": "spin–orbit splittings at the band edges", "method": {"name": "r²SCAN with spin–orbit coupling", "program": "dft", "known_error": "In our tests on 11 semiconductors with no atom heavier than tellurium, r²SCAN's split-off energies were typically 5% under the measured ones (in Carrier and Wei, arXiv:cond-mat/0403409), while its gaps are usually too narrow, and its spin splittings have had only one test against measurement (Sakano et al., arXiv:1205.3005)."}, "notes": ["The bands, and so the gap, were made self-consistent with spin–orbit coupling, with no atom moved.", "The crystal has an inversion, which with time reversal keeps every level twofold, so no band's spins are split.", "Coordinates of k are in the reciprocal axes of the conventional cell."], "caution": "The crystal's structure or ground state is in some doubt; see the notes after the results.", "values": {"r²SCAN_gap_without_the_coupling_eV": 1.15, "r²SCAN_gap_with_the_coupling_eV": 1.08, "valence_top_at": "near k = (0.85, 0.15, 0.29)", "conduction_bottom_at": "zone-boundary point k = (1, 0, −0.5)", "valence_spin_splitting_meV": 0, "valence_spin_splitting_coefficient_α_eV_Å": 0, "conduction_spin_splitting_meV": 0, "conduction_spin_splitting_coefficient_α_eV_Å": 0}, "structure": {"cell": {"a": 17.074, "b": 3.912, "c": 7.943, "beta": 101.86}, "sites": [["Na", "2a", 0, 0, 0], ["Li", "4i", 0.3372, 0, 0.6893], ["Sb", "2c", 0, 0, 0.5], ["Sb", "4i", 0.3288, 0, 0.1718], ["S", "4i", 0.1695, 0, 0.599], ["S", "4i", 0.1783, 0, 0.1065], ["S", "4i", 0.4873, 0, 0.7334]], "relaxed_in": "r²SCAN", "starting_structure": "a calculated one from the Alexandria database"}, "ground_state": {"method": "r²SCAN", "program": "dft", "energy_above_hull_meV_per_atom": 60, "magnetic_order": "none"}, "notes_on_the_results": {"notes": ["Without the coupling, neither edge is a threefold level that lies clear of the other bands, so no split-off energy is given.", "The remaining notes are on the crystal's structure and ground state.", "Without spin–orbit coupling, a narrow gap in r²SCAN of a compound of Sb, Te, Hg or Tl can be too wide as well as too narrow."]}, "run_times": {"this_property": ["r²SCAN+SOC single point with band energies (12 atoms, 36 k-points, with a search for the band edges over many further k-points): 9 s on 16 vCPUs (AMD EPYC)."]}}